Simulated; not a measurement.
{"material": "Pm-3m NbO(100) on P6/mmm YGa₂(10-11)", "family": "joints between two conductors", "design": {"substrate": "YGa2", "film": "NbO", "fit": 1}, "method": "One abrupt interface between two stoichiometric slabs in vacuum, at 0 K, with the film strained to the substrate. Indices are on the axes of each space group's standard setting. Each crystal was relaxed beforehand in r²SCAN+rVV10 in VASP. The learned potential PET-MAD ranked its faces and endings, and with D3 chose the arrangement, and but for magnetic metals and some other magnets set the film's thinning and inner displacements and each slab's far face, which DFT holds as they are. r²SCAN+rVV10 in our DFT code (PAW, 480 eV, dipole correction) relaxed up to 6 Å on each side of the interface, and the same atoms of each slab alone, for up to three pairs of endings. The values are those of the pair with the highest work of separation less the cost of its two cuts, which is the potential's less what the bare slabs gain in DFT.", "check_against_measurements": {"summary": "The works were compared with published values for 30 pairs. The 6 pairs of solid elements, whose values rest on estimated surface energies, were 0.27 J/m² off (root mean square), but the 24 of a metal on a carbide, nitride or boride, mostly measured as liquid drops and then raised by 28% (the median by which the solid metals' calculated surface energies exceed their liquids' measured surface tensions), were 1.3 J/m² too high on average, and their differences hardly beat predicting none (1.15 against 1.26 J/m²). The work functions of 41 faces, nearly all of elements, were 0.31 eV off, and 0.11 eV too low on average. Works between other compounds, and the distance, are unchecked. About a fifth of the library was added after this comparison: most of its magnets, ordered alloys and semimetals, every crystal of over 24 atoms, and those with Pr, Nd or a noble gas.", "properties": {"work of separation": {"bar": "missed, with an error in a change of 1.18 J/m², against a bar of 0.45 and 1.44 for predicting no change", "least_change_taken_as_resolved": "1.45 J/m²"}, "contact potential": {"bar": "missed, with an error in a change of 0.41 eV, against a bar of 0.30 and 0.82 for predicting no change", "least_change_taken_as_resolved": "0.45 eV"}}}, "warnings": ["Nothing tests how far the two crystals would react in time, or whether this interface could be grown. Other faces, endings or oxygen contents can give very different values."], "caution": "Some of these results are doubtful; see the notes after them.", "substrate": {"formula": "YGa2", "space_group": "P6/mmm", "lattice_lengths_A": [4.164, 4.164, 4.111], "face": "(10-11)", "cells_in_the_ending": 1, "outer_planes_before_relaxing": "Ga, Y at 0.5 Å, Ga at 0.9 Å, Ga at 2.7 Å", "on_the_relaxed_bare_face": "each element's outermost atom lies at a depth of 0.0 Å for Ga and 0.4 Å for Y", "bare_work_function_eV": 4.16}, "film": {"formula": "NbO", "space_group": "Pm-3m", "lattice_lengths_A": [4.208, 4.208, 4.208], "face": "(100)", "cells_in_the_ending": 1, "outer_planes_before_relaxing": "Nb₂O, NbO₂ at 2.1 Å", "on_the_relaxed_bare_face": "each element's outermost atom lies at a depth of 0.0 Å for O and 0.3 Å for Nb", "note": "The lattice lengths are the unstrained crystal's, and the bare levels the strained film's.", "bare_work_function_eV": 3.33}, "fit": "5 cells of NbO(100) on 4 of YGa₂(10-11), with [010] along [1-210], in 91.1 Å² and 150 atoms; the film is strained by +4.0% and −1.1% in the plane and −0.4% along its normal", "values": {"work_of_separation_J_per_m2": 2.57, "shortest_distance_across_A": 2.61, "contact_potential_eV": -0.83}, "standard_errors": {}, "definitions": {"work_of_separation_J_per_m2": "The energy to part the interface into two relaxed slabs, with the film still strained.", "shortest_distance_across_A": "The shortest distance between an atom of the substrate and one of the film.", "contact_potential_eV": "The film's work function less the substrate's, on the bare faces that join."}, "search": ["the learned potential PET-MAD, with D3's dispersion, relaxed 32 placings of 2 pairs of endings, and has a work of separation of 2.67 J/m² for this one", "YGa₂ ends, before relaxing and in one cell of its face, in Ga, Y at 0.5 Å, Ga at 0.9 Å, Ga at 2.7 Å", "NbO ends, before relaxing and in one cell of its face, in Nb₂O, NbO₂ at 2.1 Å"], "other_endings": ["in the same DFT with NbO ending in NbO₂, Nb₂O at 2.1 Å, which ranks 1.25 J/m² behind: contact potential −1.03 eV and work of separation 1.37 J/m², with a bare work function of 3.13 eV for NbO and O–Ga nearest across (its joined cell's furthest atom, of Y, moved 1.33 Å; less sure, for a rearranged joined cell)"], "bonding": "shortest distance across 2.61 Å (Nb–Ga, the film's atom first); contacts within 1.17 times their covalent radii and 0.7 Å of both atoms' shortest: Nb–Ga 24.2 per nm² at 2.61–3.22 Å, O–Y 2.2 per nm² at 2.64–2.68 Å, Nb–Y 6.6 per nm² at 3.14–3.36 Å", "structure": {"cell_A": [[4.164, 0.0, 0.0], [0.0, 21.873, 0.0], [0.0, 0.0, 38.4]], "symbols": "Ga Y Ga Ga Y Ga Ga Y Ga Ga Y Ga Ga Y Ga Ga Y Ga Ga Y Ga Ga Y Ga Ga Y Ga Ga Y Ga Ga Y Ga Ga Y Ga Ga Y Ga Ga Y Ga Ga Y Ga Ga Y Ga Ga Y Ga Ga Y Ga Ga Y Ga Ga Y Ga Nb O O Nb Nb O Nb O O Nb Nb O Nb O O Nb Nb O Nb O O Nb Nb O Nb O O Nb Nb O Nb O O Nb Nb O Nb O O Nb Nb O Nb O O Nb Nb O Nb O O Nb Nb O Nb O O Nb Nb O Nb O O Nb Nb O Nb O O Nb Nb O Nb O O Nb Nb O Nb O O Nb Nb O Nb O O Nb Nb O", "substrate_atoms": 60, "positions_from_the_learned_potential_A": [[2.07, 14.28, 7.08], [4.15, 12.26, 7.48], [4.15, 15.42, 7.73], [2.08, 11.53, 9.66], [2.08, 14.74, 10.16], [4.16, 12.38, 10.59], [4.16, 13.99, 12.38], [2.08, 11.65, 12.83], [2.08, 14.78, 13.28], [2.09, 16.26, 15.17], [0.0, 14.04, 15.68], [2.08, 11.87, 16.02], [2.07, 13.01, 18.43], [4.14, 10.71, 18.18], [4.14, 14.71, 18.86], [4.15, 19.75, 7.08], [2.07, 17.73, 7.48], [2.07, 20.88, 7.73], [4.16, 17.0, 9.66], [4.16, 20.21, 10.16], [2.08, 17.85, 10.59], [2.08, 19.45, 12.38], [-0.0, 17.12, 12.83], [0.0, 20.25, 13.28], [0.01, 21.78, 15.03], [2.1, 19.41, 15.39], [0.02, 17.31, 15.93], [0.03, 18.66, 18.24], [2.08, 16.63, 18.15], [2.14, 19.93, 18.16], [2.07, 3.34, 7.08], [4.15, 1.32, 7.48], [4.15, 4.48, 7.73], [2.08, 0.6, 9.66], [2.08, 3.81, 10.16], [4.16, 1.44, 10.59], [4.16, 3.05, 12.38], [2.08, 0.71, 12.83], [2.08, 3.84, 13.28], [2.08, 5.42, 15.18], [4.16, 3.05, 15.55], [2.09, 0.81, 15.77], [2.08, 1.99, 17.83], [0.05, 21.75, 17.91], [4.14, 2.78, 18.82], [4.15, 8.81, 7.08], [2.07, 6.79, 7.48], [2.07, 9.95, 7.73], [4.16, 6.06, 9.66], [4.16, 9.28, 10.16], [2.08, 6.91, 10.59], [2.08, 8.52, 12.38], [-0.0, 6.18, 12.83], [0.0, 9.31, 13.28], [4.16, 10.83, 15.18], [2.08, 8.5, 15.52], [4.15, 6.28, 16.26], [4.13, 6.86, 18.96], [2.06, 4.9, 18.22], [2.06, 8.66, 18.59], [4.1, 15.25, 31.18], [4.1, 17.41, 31.3], [2.02, 15.22, 31.32], [2.02, 15.24, 29.29], [4.1, 17.38, 29.31], [2.02, 17.42, 29.15], [4.1, 15.24, 27.05], [4.1, 17.43, 27.12], [2.02, 15.23, 27.12], [2.02, 15.24, 25.03], [4.1, 17.37, 25.02], [2.01, 17.43, 25.0], [4.11, 15.22, 22.93], [4.08, 17.39, 22.85], [2.03, 15.28, 22.92], [2.03, 15.02, 20.85], [4.11, 17.19, 20.73], [2.03, 17.29, 20.66], [4.1, 10.88, 31.18], [4.1, 13.03, 31.3], [2.02, 10.85, 31.32], [2.02, 10.86, 29.29], [4.1, 13.01, 29.31], [2.02, 13.04, 29.15], [4.1, 10.87, 27.05], [4.1, 13.05, 27.12], [2.02, 10.85, 27.12], [2.02, 10.87, 25.04], [4.1, 12.99, 25.05], [2.02, 13.06, 25.03], [4.11, 10.86, 23.03], [4.1, 13.04, 22.96], [2.02, 10.86, 22.94], [2.04, 10.85, 20.75], [4.11, 12.89, 20.88], [2.03, 12.95, 21.16], [4.1, 6.5, 31.18], [4.1, 8.66, 31.3], [2.02, 6.47, 31.32], [2.02, 6.49, 29.29], [4.1, 8.63, 29.31], [2.02, 8.67, 29.15], [4.1, 6.49, 27.05], [4.1, 8.68, 27.12], [2.02, 6.48, 27.12], [2.02, 6.5, 25.04], [4.1, 8.66, 25.06], [2.02, 8.69, 25.05], [4.11, 6.54, 22.97], [4.1, 8.7, 22.99], [2.02, 6.47, 22.95], [2.04, 6.68, 20.87], [4.11, 8.77, 20.88], [2.03, 8.76, 21.24], [4.1, 2.13, 31.18], [4.1, 4.29, 31.3], [2.02, 2.1, 31.32], [2.02, 2.11, 29.29], [4.1, 4.26, 29.31], [2.02, 4.3, 29.15], [4.1, 2.12, 27.05], [4.1, 4.3, 27.12], [2.02, 2.1, 27.12], [2.01, 2.12, 25.0], [4.1, 4.27, 25.03], [2.02, 4.31, 25.01], [4.1, 2.2, 22.85], [4.1, 4.35, 22.91], [2.01, 2.2, 22.86], [2.0, 2.12, 20.69], [4.12, 4.49, 20.84], [2.03, 4.45, 20.74], [4.1, 19.63, 31.18], [4.1, 21.78, 31.3], [2.02, 19.6, 31.32], [2.02, 19.61, 29.29], [4.1, 21.75, 29.31], [2.02, 21.79, 29.15], [4.1, 19.62, 27.05], [4.1, 21.8, 27.12], [2.02, 19.6, 27.12], [2.0, 19.62, 25.0], [4.1, 21.73, 25.03], [2.01, 21.8, 24.99], [4.07, 19.53, 22.84], [4.08, 21.8, 22.97], [2.0, 19.53, 22.87], [1.85, 19.61, 20.71], [4.05, 21.84, 21.01], [1.98, 21.83, 21.04]], "relaxed_positions_A": [[2.07, 14.28, 7.08], [4.15, 12.26, 7.48], [4.15, 15.42, 7.73], [2.08, 11.53, 9.66], [2.08, 14.74, 10.16], [4.16, 12.38, 10.59], [4.16, 13.99, 12.38], [2.08, 11.65, 12.83], [2.08, 14.78, 13.28], [2.08, 16.32, 15.13], [-0.0, 14.08, 15.68], [2.08, 11.89, 16.03], [2.07, 13.04, 18.48], [4.15, 10.8, 18.22], [4.15, 14.76, 18.89], [4.15, 19.75, 7.08], [2.07, 17.73, 7.48], [2.07, 20.88, 7.73], [4.16, 17.0, 9.66], [4.16, 20.21, 10.16], [2.08, 17.85, 10.59], [2.08, 19.45, 12.38], [0.0, 17.12, 12.83], [0.0, 20.25, 13.28], [-0.0, 21.82, 15.0], [2.08, 19.44, 15.4], [-0.0, 17.29, 15.98], [0.0, 18.72, 18.3], [2.08, 16.71, 18.17], [2.09, 20.0, 18.17], [2.07, 3.34, 7.08], [4.15, 1.32, 7.48], [4.15, 4.48, 7.73], [2.08, 0.6, 9.66], [2.08, 3.81, 10.16], [4.16, 1.44, 10.59], [4.16, 3.05, 12.38], [2.08, 0.71, 12.83], [2.08, 3.84, 13.28], [2.08, 5.43, 15.19], [4.16, 3.06, 15.57], [2.08, 0.8, 15.79], [2.07, 2.06, 17.82], [0.0, 21.79, 17.89], [4.15, 2.73, 18.95], [4.15, 8.81, 7.08], [2.07, 6.79, 7.48], [2.07, 9.95, 7.73], [4.16, 6.06, 9.66], [4.16, 9.28, 10.16], [2.08, 6.91, 10.59], [2.08, 8.52, 12.38], [0.0, 6.18, 12.83], [0.0, 9.31, 13.28], [4.16, 10.87, 15.17], [2.08, 8.51, 15.56], [4.16, 6.22, 16.3], [4.15, 6.98, 18.89], [2.07, 4.9, 18.27], [2.07, 8.78, 18.66], [4.14, 15.32, 31.21], [4.14, 17.48, 31.33], [2.06, 15.29, 31.35], [2.06, 15.31, 29.31], [4.14, 17.45, 29.34], [2.06, 17.49, 29.17], [4.14, 15.31, 27.07], [4.14, 17.5, 27.14], [2.06, 15.3, 27.15], [2.06, 15.31, 25.05], [4.14, 17.49, 25.06], [2.06, 17.49, 24.99], [4.15, 15.29, 22.94], [4.14, 17.46, 22.9], [2.06, 15.31, 22.96], [2.06, 15.11, 20.87], [4.15, 17.3, 20.8], [2.07, 17.4, 20.76], [4.14, 10.95, 31.21], [4.14, 13.11, 31.33], [2.06, 10.92, 31.35], [2.06, 10.94, 29.31], [4.14, 13.08, 29.34], [2.06, 13.12, 29.17], [4.14, 10.94, 27.07], [4.14, 13.13, 27.14], [2.06, 10.92, 27.15], [2.06, 10.94, 25.06], [4.14, 13.11, 25.08], [2.06, 13.13, 25.03], [4.15, 10.92, 23.01], [4.15, 13.1, 23.0], [2.06, 10.93, 22.99], [2.07, 10.91, 20.82], [4.15, 12.99, 20.92], [2.06, 13.02, 21.21], [4.14, 6.57, 31.21], [4.14, 8.73, 31.33], [2.06, 6.54, 31.35], [2.06, 6.56, 29.31], [4.14, 8.7, 29.34], [2.06, 8.74, 29.17], [4.14, 6.57, 27.07], [4.14, 8.75, 27.14], [2.06, 6.55, 27.15], [2.06, 6.57, 25.05], [4.14, 8.74, 25.09], [2.06, 8.75, 25.04], [4.15, 6.61, 22.99], [4.15, 8.77, 23.02], [2.06, 6.56, 22.97], [2.06, 6.71, 20.86], [4.15, 8.82, 20.93], [2.06, 8.81, 21.31], [4.14, 2.2, 31.21], [4.14, 4.36, 31.33], [2.06, 2.17, 31.35], [2.06, 2.19, 29.31], [4.14, 4.33, 29.34], [2.06, 4.37, 29.17], [4.14, 2.19, 27.07], [4.14, 4.38, 27.14], [2.06, 2.17, 27.15], [2.06, 2.19, 25.03], [4.14, 4.38, 25.07], [2.06, 4.38, 25.01], [4.14, 2.27, 22.92], [4.15, 4.41, 22.95], [2.06, 2.25, 22.92], [2.06, 2.2, 20.78], [4.15, 4.58, 20.87], [2.07, 4.47, 20.87], [4.14, 19.7, 31.21], [4.14, 21.86, 31.33], [2.06, 19.67, 31.35], [2.06, 19.69, 29.31], [4.14, 21.83, 29.34], [2.06, 21.87, 29.17], [4.14, 19.69, 27.07], [4.14, 21.87, 27.14], [2.06, 19.67, 27.15], [2.06, 19.67, 25.03], [4.14, 21.86, 25.08], [2.06, 21.87, 24.99], [4.14, 19.62, 22.85], [4.14, 21.86, 23.02], [2.06, 19.64, 22.93], [2.04, 19.71, 20.77], [4.13, 21.94, 21.04], [2.05, 21.91, 21.07]], "largest_force_eV_per_A": 0.079}, "notes_on_the_results": {"warnings": ["The joined cell has rearranged, moving an atom of Ga in YGa₂ by 1.4 Å, and another search could end elsewhere."]}, "run_times": ["structure search with the learned potential PET-MAD and D3 (150 atoms): 305 s on 16 vCPUs (AMD EPYC).", "r²SCAN+rVV10 relaxation of a slab in our DFT code, 5 runs (60 to 150 atoms): 128 to 1,553 s each on 16 vCPUs (Intel Xeon).", "r²SCAN+rVV10 single point of a slab in our DFT code, 2 runs (150 atoms): 154 to 159 s each on 60 vCPUs (AMD EPYC).", "r²SCAN+rVV10 single point of a slab in our DFT code, 3 runs (60 to 90 atoms): 64 to 174 s each on 16 vCPUs (Intel Xeon)."]}